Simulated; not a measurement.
{"formula": "KHS2O7", "space_group": "P2_1/c", "property": "electric field gradients and quadrupole couplings", "method": {"name": "r²SCAN", "program": "dft", "known_error": "In our tests on 74 crystals, 83 quadrupole couplings of various elements lay typically 10% from the measured ones, and within 25% four times in five, though small ones can be far off."}, "notes": ["The gradients are for atoms at rest. Vzz is the tensor's principal value of largest size. A coupling is the size of eQVzz/h, for the isotope's tabulated quadrupole moment Q (Stone, IAEA, INDC(NDS)-0833, 2021). A site's number counts its element's sites in the structure's order.", "Our tests had no ²H. Where water or a CH₃, NH₃ or NH₄ group turns, a measured coupling is an average, and can be far smaller.", "The remaining notes are on the crystal's structure and ground state.", "The gap in r²SCAN is typically 20 to 30% too narrow, by our tests."], "values": {"sites": {"K": {"Vzz_1e21_V_per_m2": -1.29, "asymmetry": 0.13, "Vzz_axis": "towards a neighbouring O", "isotope": "39K", "quadrupole_coupling_size_MHz": 1.88, "highest_NQR_line_MHz": 0.943}, "H": {"Vzz_1e21_V_per_m2": 2.19, "asymmetry": 0.18, "isotope": "2H", "quadrupole_coupling_size_MHz": 0.152, "highest_NQR_line_MHz": 0.121}, "S1": {"Vzz_1e21_V_per_m2": 8.96, "asymmetry": 0.18, "isotope": "33S", "quadrupole_coupling_size_MHz": 15.0, "highest_NQR_line_MHz": 7.56}, "S2": {"Vzz_1e21_V_per_m2": -7.34, "asymmetry": 0.75, "isotope": "33S", "quadrupole_coupling_size_MHz": 12.3, "highest_NQR_line_MHz": 6.71}, "O1": {"Vzz_1e21_V_per_m2": 12.7, "asymmetry": 0.27, "isotope": "17O", "quadrupole_coupling_size_MHz": 7.89, "highest_NQR_line_MHz": 2.33}, "O2": {"Vzz_1e21_V_per_m2": 12.6, "asymmetry": 0.24, "isotope": "17O", "quadrupole_coupling_size_MHz": 7.8, "highest_NQR_line_MHz": 2.31}, "O3": {"Vzz_1e21_V_per_m2": 12.3, "asymmetry": 0.08, "isotope": "17O", "quadrupole_coupling_size_MHz": 7.61, "highest_NQR_line_MHz": 2.28}, "O4": {"Vzz_1e21_V_per_m2": 13.3, "asymmetry": 0.24, "isotope": "17O", "quadrupole_coupling_size_MHz": 8.24, "highest_NQR_line_MHz": 2.44}, "O5": {"Vzz_1e21_V_per_m2": 16.4, "asymmetry": 0.77, "isotope": "17O", "quadrupole_coupling_size_MHz": 10.1, "highest_NQR_line_MHz": 2.79}, "O6": {"Vzz_1e21_V_per_m2": 12.2, "asymmetry": 0.11, "isotope": "17O", "quadrupole_coupling_size_MHz": 7.53, "highest_NQR_line_MHz": 2.26}, "O7": {"Vzz_1e21_V_per_m2": 14.8, "asymmetry": 0.77, "isotope": "17O", "quadrupole_coupling_size_MHz": 9.15, "highest_NQR_line_MHz": 2.51}}}, "structure": {"cell": {"a": 7.229, "b": 10.523, "c": 8.332, "beta": 107.99}, "sites": [["K", "4e", 0.158, 0.2041, 0.0375], ["H", "4e", 0.3971, 0.554, 0.2144], ["S", "4e", 0.1716, 0.5571, 0.8868], ["S", "4e", 0.4076, 0.5986, 0.6696], ["O", "4e", 0.0083, 0.6286, 0.7845], ["O", "4e", 0.1789, 0.0753, 0.3466], ["O", "4e", 0.2286, 0.5989, 0.5349], ["O", "4e", 0.2211, 0.5871, 0.0652], ["O", "4e", 0.3685, 0.6226, 0.8453], ["O", "4e", 0.4415, 0.1868, 0.8276], ["O", "4e", 0.4831, 0.0394, 0.1834]], "relaxed_in": "r²SCAN", "starting_structure": "a calculated one from the Materials Project"}, "ground_state": {"method": "r²SCAN", "program": "dft", "energy_above_hull_meV_per_atom": 0, "magnetic_order": "none"}, "notes_on_the_results": {"notes": ["Among the atoms of K, Vzz lies along 2 different directions."]}, "run_times": {"this_property": ["r²SCAN single point with electric field gradients (44 atoms, 60 k-points): 16 s on 16 vCPUs (AMD EPYC)."]}}